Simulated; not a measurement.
{"formula": "Hf3Zn3N", "space_group": "Fd-3m", "property": "surface energy and work function", "of": {"face": "(1 1 0)", "terminations": ["Zn, with Zn (out of ZnN) at 0.73 Å, 2 Hf at 1.27 Å and Hf2Zn3N at 2.85 Å beneath it as cut", "Zn, with N (out of ZnN) at 0.74 Å, 2 Hf at 1.27 Å and Hf2Zn3N at 2.85 Å beneath it as cut"]}, "method": {"name": "r²SCAN on a slab", "program": "dft", "known_error": "In our r²SCAN tests, work functions were 0.2 eV too low on average and up to 0.7 (37 faces of 16 crystals), and five elements' mean surface energies within 21% of measurement; compounds' are untested."}, "notes": ["The surface stress is rough: in our test on one face of a metal, it went from 0.8 to 1.9 N/m with the mesh and the thickness.", "The cut isn't flat, but goes round some atoms.", "The slab's two sides differ, so its energy and stress are their means, and any pair of numbers is in the order of the terminations.", "The slab is bare and stoichiometric. A learned potential (PET-OMat) chose its cut and starting positions, from which r²SCAN relaxed it, with its middle held. A reconstruction may have been missed, and no other thickness was tried.", "The values leave out spin–orbit coupling."], "values": {"mean_surface_energy_J_per_m2": 2.1, "work_function_eV": [4.23, 4.22], "mean_tensile_surface_stress_averaged_over_directions_N_per_m": 0.6, "outer_atoms_move_out_from_slab_middle_A": [{"Zn": -0.07}, {"Zn": -0.18}]}, "structure": {"origin_choice": 2, "cell": {"a": 11.941}, "sites": [["Hf", "48f", 0.4385, 0.125, 0.125], ["Zn", "16c", 0, 0, 0], ["Zn", "32e", 0.2065, 0.2065, 0.2065], ["N", "16d", 0.5, 0.5, 0.5]], "relaxed_in": "r²SCAN", "starting_structure": "a calculated one from the Materials Project", "slab": {"atoms": 84, "thickness_A": 12.7, "surface_cell": {"a": 8.44, "b": 11.94, "gamma": 90.0}}}, "ground_state": {"method": "r²SCAN", "program": "dft", "energy_above_hull_meV_per_atom": 0, "magnetic_order": "none"}, "notes_on_the_results": {"notes": ["The cut breaks 25.8 Hf–Zn (3.09 Å), 25.8 Zn–Zn (2.57 to 2.75 Å), 11.9 Hf–Hf (3.17 Å) and 6.0 Hf–N (2.24 Å) bonds per nm², for the two new faces together.", "Another cut of this face gives 2.07 J/m², as the mean of its two sides."]}, "run_times": {"this_property": ["The learned potential PET-OMat, first guess at the structure, which DFT may not use (28 atoms): 9 s on 4 vCPUs (Intel Xeon).", "The learned potential PET-OMat, screening and relaxations of candidate slabs, 3 runs (at most 112 atoms): from 47 s (1 face) to 2.5 min (6 faces) on 16 vCPUs (Intel Xeon), summing to 4.9 min.", "r²SCAN relaxation in a fixed cell (56 atoms, 25 k-points, cell with vacuum, 6 steps): 6 s on one H100 GPU.", "r²SCAN relaxation in a fixed cell, 3 runs (cell with vacuum): from 1.9 min (56 atoms, 25 k-points, 5 steps) to 5.4 min (84 atoms, 20 k-points, 6 steps) on 16 vCPUs (AMD EPYC), summing to 9.3 min.", "r²SCAN single point, 6 runs: from 99 s (56 atoms, 49 k-points, cell with vacuum) to 4.3 min (28 atoms, 560 k-points) on 16 vCPUs (AMD EPYC), summing to 15 min.", "r²SCAN single point (28 atoms, 539 k-points): 7.3 min on 4 vCPUs (Intel Xeon Platinum 8488C).", "r²SCAN relaxation in a fixed cell, 2 runs (cell with vacuum, 7 steps): 3.7 min (56 atoms, 25 k-points) and 4.1 min (84 atoms, 20 k-points) on 16 vCPUs (AMD EPYC).", "r²SCAN single point, 2 runs (cell with vacuum): 2.6 min (56 atoms, 49 k-points) and 3.2 min (84 atoms, 35 k-points) on 16 vCPUs (AMD EPYC).", "Together these used 12 vCPU-hours and 6 s of an H100.", "These runs were for 6 cuts of its faces together."]}}